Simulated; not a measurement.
{"formula": "Cu2FeInS4", "space_group": "I-42m", "property": "magnetocrystalline anisotropy and orbital moments", "method": {"name": "r²SCAN with spin–orbit coupling, in the projected form, by second variation", "program": "dft", "known_error": "On insulators with first-row d³ or high-spin d⁵ ions in our tests, it missed the measured anisotropy by up to 0.35 meV per magnetic atom. On eight of those in the DFT code, second variation missed by up to 0.13 meV, which was half of that crystal's measured value, and gave the wrong sign for one with a tiny anisotropy. r²SCAN has no unique form for spins that can tilt. On 60 random magnets with small cells, in the DFT code but with older PAW data and coarser k-meshes, the spin–orbit part in its multicollinear form, which we trust less, differed from the projected form's by a median of 21%, and had the other sign for 6. In the projected form, second variation came within 10% of self-consistent runs for 56 of the 58 of those that had both."}, "notes": ["These values belong to the calculated collinear order, which may well not be the real one, and another order would have others.", "In the calculated order, spins are opposed in half of the Fe–Fe pairs at 5.42 Å and in half at 6.59 Å. The real crystal's pattern can be another.", "The anisotropy is for 0 K, and includes the dipolar energy. We haven't tested the orbital moments against measurements.", "The remaining notes are on the crystal's structure and ground state.", "r²SCAN can choose the wrong magnetic order, or give one to a crystal that really has none."], "caution": "The crystal's structure or ground state is in some doubt; see the notes after the results.", "structure": {"cell": {"a": 5.418, "c": 10.717}, "sites": [["Cu", "4d", 0, 0.5, 0.25], ["Fe", "2a", 0, 0, 0], ["In", "2b", 0, 0, 0.5], ["S", "8i", 0.234, 0.234, 0.1324]], "relaxed_in": "r²SCAN", "starting_structure": "a calculated one from the Alexandria database"}, "values": {"anisotropy_constant_MJ_per_m3": 0.024, "anisotropy_energy_meV_per_magnetic_atom": 0.023, "easy_axis": "[0 1 0.41]", "hard_axis": "[0 1 −0.62]", "direction_is_clear_of_the_known_error": false, "orbital_moments_μB": {"spins along [0 1 0.41]": {"Cu": 0.004, "Fe": 0.041}, "spins along a": {"Cu": 0.005, "Fe": 0.04}}}, "ground_state": {"method": "r²SCAN", "program": "dft", "energy_above_hull_meV_per_atom": 21, "magnetic_order": "antiferromagnetic"}, "notes_on_the_results": {"notes": ["Spin–orbit coupling is added to the collinear state by second variation. In r²SCAN the spin moments within atomic spheres are Cu ±0.07, Fe ±3.51, S ±0.09 μB. Without spin–orbit coupling, and on a rough k-mesh, the gap is about 0.4 eV.", "The easiest direction comes out as [0 1 0.41]. Spins along a cost 0.0233 meV per magnetic atom more, and along [0 1 −0.62], the hardest, 0.0788. The barrier between the first two is K = 0.0237 MJ/m³, to within about 0.0002 from the k-points and their smearing. K is less than semilocal functionals usually miss by in an insulator, so which direction is easier isn't settled. The order has less symmetry than the crystal, and this is for the domain whose spins are reversed by the shortest step along b and kept by that along a.", "In meV per magnetic atom, the energy along a less that along [0 1 0.41] is made of +0.0363 from spin–orbit coupling in second variation and −0.0130 from the dipolar fields between the atoms (without a sample's shape). Half the change in each element's spin–orbit energy is Cu −0.0330, Fe +0.0314, In +0.0260, S +0.0108. That splits what two elements cause together equally between them, and would add up to the first part if second order were exact.", "Orbital moments are means over a site's atoms, projected on orthogonalised (Löwdin) atomic orbitals, in second variation, and positive where parallel to the atom's spin.", "The dipolar part is summed over the spin density of the run without spin–orbit coupling. It leaves out each atom's field on itself, taking an atom to be all the points that lie nearest to it. With touching spheres as the atoms, it would be −0.0135 meV per magnetic atom, in place of −0.0130.", "In its projected form, r²SCAN sees the spin density only along the direction that is being tested, so a tilt of the spins away from that direction has no exchange field.", "The finest k-mesh has 512 points, with a smearing of 0.05 eV. The directions are compared by their free energies at that smearing. The PAW data and the cutoff, of 561 eV, are the defaults of the DFT code.", "The remaining notes are on the crystal's structure and ground state.", "A non-collinear magnetic order, of which none was calculated, is likely to be lower.", "Without a U, the gap in r²SCAN of a compound with moments on an open d shell can be several times too narrow."]}, "run_times": {"this_property": ["r²SCAN single point (16 atoms, 64 k-points, spin-polarised): 29 s on 4 vCPUs (Intel Xeon).", "NumPy and SciPy, dipolar sum over the spin density: 10 s on 4 vCPUs (Intel Xeon).", "r²SCAN single point with force-theorem magnetic anisotropy, continued from the converged state, 2 runs (16 atoms, 64 k-points, spin-polarised): 74 s and 5.8 min (512-point k-mesh for the non-self-consistent bands) on 4 vCPUs (Intel Xeon).", "Together these used 31 vCPU-minutes."]}}